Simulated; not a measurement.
{"formula": "CrPd12Cu6", "space_group": "R-3", "property": "Bader charges", "method": {"name": "r²SCAN, with Bader's analysis of the density", "program": "our DFT code", "known_error": "In our tests on over 100 crystals, our DFT code's and VASP's mean charges of an element differed by 0.01 e in the median, and by about 0.3 e at most, in perchlorates, where our DFT code's match a calculation with all the electrons."}, "notes": ["A Bader charge is not an oxidation state: in a salt it's usually smaller, and in an alloy it also counts how the atoms share the space.", "Our own script averages the atoms' charges, and gives any maximum of the density on a bond between two like atoms of a non-metal or metalloid to those atoms.", "Electrons between the atoms, as in an electride, count as an atom's unless the density has a maximum there.", "The remaining notes are on the crystal's structure and ground state.", "r²SCAN puts the magnetic metals Cr, Fe and Co too low in energy beside many of their compounds, so one that has been made can seem unstable, most of all where that element is among its competing phases.", "r²SCAN can give a metal moments that are too large, or that the real one lacks, and can choose the wrong order."], "structure": {"cell": {"a": 11.75, "c": 6.627}, "sites": [["Cr", "3a", 0, 0, 0], ["Pd", "18f", 0.0144, 0.1414, 0.6656], ["Pd", "18f", 0.0671, 0.5609, 0.6709], ["Cu", "18f", 0.0346, 0.2808, 0.3292]], "relaxed_in": "r²SCAN", "starting_structure": "a calculated one from the Alexandria database"}, "values": {"mean_charges_e": {"Cr": 1.03, "Pd": -0.21, "Cu": 0.25}, "mean_basin_volumes_Å3": {"Cr": 10.4, "Pd": 15.5, "Cu": 11.4}}, "ground_state": {"method": "r²SCAN", "program": "our DFT code", "energy_above_hull_meV_per_atom": 27, "magnetic_order": "antiferromagnetic"}, "run_times": {"this_property": ["Our DFT code, r²SCAN single point with Bader charges (38 atoms, 196 k-points, spin-polarised): 2.9 min on 16 vCPUs (Intel Xeon)."]}}